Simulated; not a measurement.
{"formula": "RbBBr4", "space_group": "Cmcm", "property": "spin–orbit splittings at the band edges", "method": {"name": "r²SCAN with spin–orbit coupling", "program": "dft", "known_error": "In our tests on 11 semiconductors with no atom heavier than tellurium, r²SCAN's split-off energies were typically 5% under the measured ones (in Carrier and Wei, arXiv:cond-mat/0403409), while its gaps are usually too narrow, and its spin splittings have had only one test against measurement (Sakano et al., arXiv:1205.3005)."}, "notes": ["The bands, and so the gap, were made self-consistent with spin–orbit coupling, with no atom moved.", "The crystal has an inversion, which with time reversal keeps every level twofold, so no band's spins are split.", "Coordinates of k are in the reciprocal axes of the conventional cell.", "The remaining notes are on the crystal's structure and ground state.", "The gap of a halide in r²SCAN+rVV10 is typically 25 to 35% too narrow, by our tests."], "caution": "The crystal's structure or ground state is in some doubt; see the notes after the results.", "structure": {"cell": {"a": 7.003, "b": 11.83, "c": 9.542}, "sites": [["Rb", "4c", 0, 0.1609, 0.25], ["B", "4c", 0, 0.8061, 0.25], ["Br", "8f", 0, 0.2961, 0.5801], ["Br", "8g", 0.2348, 0.9069, 0.25]], "relaxed_in": "r²SCAN+rVV10", "starting_structure": "a calculated one from the Alexandria database"}, "values": {"r²SCAN_gap_without_the_coupling_eV": 5.17, "r²SCAN_gap_with_the_coupling_eV": 5.11, "valence_top_at": "zone-boundary point k = (0, 1, 0)", "conduction_bottom_at": "Γ", "valence_spin_splitting_meV": 0, "valence_spin_splitting_coefficient_α_eV_Å": 0, "conduction_spin_splitting_meV": 0, "conduction_spin_splitting_coefficient_α_eV_Å": 0}, "ground_state": {"method": "r²SCAN+rVV10", "program": "dft", "energy_above_hull_meV_per_atom": 14, "magnetic_order": "none"}, "notes_on_the_results": {"notes": ["Without the coupling, neither edge is a threefold level that lies clear of the other bands, so no split-off energy is given.", "The remaining notes are on the crystal's structure and ground state.", "The crystal's relaxation began in space group P2_1/m with 12 atoms in the primitive cell, and ended within 0.03 Å of the higher symmetry of space group Cmcm.", "The crystal lies 14 meV per atom above another structure of this formula, one built by analogy with a form of RbBCl₄, in space group Pnma."]}, "run_times": {"this_property": ["r²SCAN single point, 2 runs (12 atoms): 9 s (24 k-points) and 19 s (96 k-points) on 4 vCPUs (Intel Xeon).", "r²SCAN single point with band energies (12 atoms, 24 k-points, bands at 70 k-points): 18 s on 16 vCPUs (Intel Xeon).", "r²SCAN single point with band energies (12 atoms, 24 k-points, bands at 20 k-points): 14 s on 4 vCPUs (Intel Xeon).", "r²SCAN+SOC single point with band energies (12 atoms, 24 k-points, with a search for the band edges over many further k-points): 10 s on 16 vCPUs (AMD EPYC).", "Together these used 10 vCPU-minutes."]}}